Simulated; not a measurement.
{"formula": "NiMoO4", "space_group": "Cmcm", "property": "lattice thermal conductivity", "of": {"temperature_K": 300}, "method": {"name": "the phonons' Boltzmann equation with three-phonon, four-phonon and isotope scattering but none by spins, and wave-like tunnelling between branches, on forces from r²SCAN+U", "program": "The DFT code, phono3py 4.13 and FourPhonon 1.3, with our own scripts for the force constants", "known_error": "In our test of r²SCAN near 300 K on 44 crystals that are bonded in three dimensions, it lay typically 13% above single crystals' measured values and 50% above polycrystals', and one in ten was off by a factor of 2. None of those was a metal or a magnet, or held hydrogen."}, "notes": ["The crystal is taken as perfectly ordered, and any mixing of its elements on one kind of site, as in a solid solution, would usually lower the conductivity, and greatly if their masses differ widely.", "The conductivity is a mean over directions, for the perfect lattice as it is at 0 K, whether or not that survives to this temperature.", "The force constants were fitted to the forces in 118 randomly displaced supercells, with Born charges found by perturbation theory with PBEsol+U, on the crystal as relaxed in that, with a U of 4.38 eV on Mo and 6.2 eV on Ni.", "The forces are those of the antiferromagnetic state that was calculated, at 0 K. Heat that the spins carry is left out, and so is their scattering of phonons. That scattering would lower the lattice's part, above all where the spins are disordered. In our test at 300 K, MnF₂, MnO and MnTe, and NiO and Fe₂O₃ with a U, came out at 0.7 to 1.4 times their measured conductivities, but Cr₂O₃ at 3.4 times.", "The strongest bonds set the cubic forces' share, which says little of a loosely held atom.", "The carriers' medians are weighted by the heat that each mode carries, and that of the free path needn't be the product of the other two. These medians follow whichever modes still carry the heat, so more scattering can raise them.", "Branches are counted from the lowest at each wavevector.", "The phonons' mesh has 810 wavevectors, and a listed mode's share of the heat is that of all its equivalent wavevectors together. The modes nearest Γ also stand for the longer waves that the mesh misses, so their shares, and those of the lowest frequencies, depend on the mesh.", "Tunnelling between branches is in the conductivity, and is left out of the shares of the heat and of the medians.", "An element's sites are numbered in the order in which the structure lists them.", "The heat capacity and the diffusivity too are the vibrations' alone.", "Wavevectors q are in the reciprocal axes of the conventional cell.", "The remaining notes are on the crystal's structure and ground state.", "In our tests on oxides of divalent Mn or Ni, the gap in r²SCAN with a U was mostly too narrow, by up to 1.8 eV.", "r²SCAN+U can choose the wrong magnetic order, or give one to a crystal that really has none."], "values": {"conductivity_W_per_m_K": 9.6, "conductivity_by_axis_W_per_m_K": {"a": 11, "b": 9.3, "c": 8.6}, "isotopically_pure_conductivity_W_per_m_K": 9.8, "conductivity_in_100_nm_grains_W_per_m_K": 6.1, "conductivity_by_axis_within_one_100_nm_grain_W_per_m_K": {"a": 6.8, "b": 5.6, "c": 5.8}, "frequency_below_which_heat_is_carried_in_100_nm_grains_cm-1": {"50%": 88, "90%": 227}, "percent_of_heat_by_the_lowest_three_branches_in_100_nm_grains": 65, "lattice_thermal_diffusivity_mm2_per_s": 4.0, "isochoric_heat_capacity_MJ_per_m3_K": 2.43, "heat_carriers": {"median_free_path_nm": 43, "median_speed_km_per_s": 2.9, "median_lifetime_ps": 13, "percent_of_heat_capacity_that_carries_half_the_heat": 1.3}, "frequency_below_which_heat_is_carried_cm-1": {"50%": 65, "90%": 185}, "percent_of_heat_by_frequency_cm-1": {"0 to 50": 34, "50 to 100": 39, "100 to 150": 13, "150 to 200": 5, "200 to 250": 4, "250 to 300": 2, "over 300": 3}, "percent_of_heat_by_branch": {"1": 28, "2": 26, "3": 23, "4": 4, "5": 3, "6": 3, "7 to 36": 13}, "modes_that_carry_the_most_heat": [{"branch": 3, "at": "q = (0, 1/5, 0)", "equivalent_wavevectors": 2, "frequency_cm-1": 38, "speed_km_per_s": 4.8, "lifetime_ps": 65, "percent_of_heat": 2.4}, {"branch": 3, "at": "q = (1/9, 0, 0)", "equivalent_wavevectors": 2, "frequency_cm-1": 42, "speed_km_per_s": 6.3, "lifetime_ps": 46, "percent_of_heat": 2.3}, {"branch": 1, "at": "q = (1/9, 0, 1/9)", "equivalent_wavevectors": 4, "frequency_cm-1": 27, "speed_km_per_s": 3.0, "lifetime_ps": 120, "percent_of_heat": 2.2}, {"branch": 2, "at": "q = (1/9, 1/5, 1/9)", "equivalent_wavevectors": 8, "frequency_cm-1": 38, "speed_km_per_s": 3.2, "lifetime_ps": 44, "percent_of_heat": 1.9}, {"branch": 3, "at": "q = (1/9, 1/5, 0)", "equivalent_wavevectors": 4, "frequency_cm-1": 55, "speed_km_per_s": 5.6, "lifetime_ps": 25, "percent_of_heat": 1.9}, {"branch": 1, "at": "q = (1/9, 0, 0)", "equivalent_wavevectors": 2, "frequency_cm-1": 19, "speed_km_per_s": 3.0, "lifetime_ps": 160, "percent_of_heat": 1.8}, {"branch": 3, "at": "q = (1/9, 1/5, 1/9)", "equivalent_wavevectors": 8, "frequency_cm-1": 62, "speed_km_per_s": 5.2, "lifetime_ps": 16, "percent_of_heat": 1.7}, {"branch": 3, "at": "q = (0, 0, 1/9)", "equivalent_wavevectors": 2, "frequency_cm-1": 27, "speed_km_per_s": 4.4, "lifetime_ps": 77, "percent_of_heat": 1.6}], "heat_capacity_weighted_anharmonic_linewidth_percent_of_frequency": 1.6, "cubic_forces_at_classical_thermal_displacements_percent_of_harmonic": 14, "four_phonon_percent_of_heat_carrying_phonons_scattering": 5, "tunnelling_percent_of_conductivity": 3}, "structure": {"cell": {"a": 5.697, "b": 8.578, "c": 6.228}, "sites": [["Ni", "4a", 0, 0, 0], ["Mo", "4c", 0, 0.3547, 0.25], ["O", "8f", 0, 0.2356, 0.0249], ["O", "8g", 0.2414, 0.9777, 0.25]], "relaxed_in": "r²SCAN+U (U = 2.4 eV on Ni and 2.7 eV on Mo)", "starting_structure": "a calculated one from the Open Quantum Materials Database"}, "ground_state": {"method": "r²SCAN+U", "program": "dft", "energy_above_hull_meV_per_atom": 11, "magnetic_order": "antiferromagnetic"}, "notes_on_the_results": {"notes": ["The conductivity would be 5% higher without four-phonon scattering, and unchanged in the relaxation-time approximation.", "Our own correction for the longest sound waves, which phono3py's mesh samples poorly, gives 12% of the conductivity.", "The grains' walls are taken to scatter every phonon. The conductivity in grains includes 0.25 W/(m K) of tunnelling, which was calculated again with the walls' scattering added to the modes' widths. The values by axis within one grain include tunnelling.", "By the fitted force constants, the lowest optical mode at Γ is 116 cm⁻¹, moving the atoms mostly along c, with 61% of its kinetic energy on Mo and 39% on O (38% on O1); and the lowest mode of the waves that double the cell, at q = (0, 0, 1/2), is 80 cm⁻¹, moving the atoms mostly along a, with 47% of its kinetic energy on Mo, 28% on O (15% on O2 and 13% on O1) and 25% on Ni. A mode can be low because its atoms are heavy, so these shares needn't show which atom is held most loosely.", "A separate calculation of its harmonic spectrum, by frozen waves, found no imaginary mode at its own wavevectors.", "The remaining notes are on the crystal's structure and ground state.", "The crystal lies 11 meV per atom above another structure of this formula, one from the Materials Project in space group P2/c."]}, "run_times": {"this_property": ["Drawing of randomly displaced supercells: 1 s on 4 vCPUs (Intel Xeon).", "r²SCAN+U single point, 108 runs (spin-polarised): from 14 s (60 atoms, 4 k-points) to 43 s (60 atoms, 12 k-points) on 16 vCPUs (AMD EPYC), summing to 38 min.", "r²SCAN+U single point, 14 runs (36 atoms, spin-polarised): from 25 s (6 k-points) to 40 s (2×2×2 k-mesh) on 4 vCPUs (AMD EPYC), summing to 7.8 min.", "PBEsol+U single point (12 atoms, 60 k-points, spin-polarised): 12 s on 4 vCPUs (AMD EPYC).", "PBEsol+U single point (12 atoms, 294 k-points, spin-polarised): 11 s on 16 vCPUs (AMD EPYC).", "PBEsol+U relaxation (12 atoms, 60 k-points, spin-polarised, 5 steps): 14 s on 4 vCPUs (AMD EPYC).", "PBEsol+U single point with band energies, 3 runs (12 atoms, 294 k-points, spin-polarised): from 10 s (bands at 29 k-points) to 19 s (bands at 131 k-points) on 16 vCPUs (AMD EPYC), summing to 40 s.", "PBEsol+U DFPT permittivity and Born charges with their ground state (12 atoms, 60 k-points, spin-polarised): 80 s on 16 vCPUs (AMD EPYC).", "phono3py and FourPhonon, phonon Boltzmann transport with three-phonon scattering and randomly sampled four-phonon processes, after a fit of force constants to given forces (12 atoms, 810 three-phonon q-points): 9.3 min on 16 vCPUs (AMD EPYC).", "Together these used 14 vCPU-hours."]}}